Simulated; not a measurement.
{"formula": "TiTa3Co2", "space_group": "Fmm2", "property": "electric field gradients and quadrupole couplings", "method": {"name": "r²SCAN", "program": "dft", "known_error": "In our tests on 74 crystals, 83 quadrupole couplings of various elements lay typically 10% from the measured ones, and within 25% four times in five, though small ones can be far off."}, "notes": ["The gradients are for atoms at rest. Vzz is the tensor's principal value of largest size. A coupling is the size of eQVzz/h, for the isotope's tabulated quadrupole moment Q (Stone, IAEA, INDC(NDS)-0833, 2021). A site's number counts its element's sites in the structure's order.", "Spin–orbit coupling is left out, which can move the gradients at and beside Ta. In our tests it moved some heavy elements' by next to nothing, and Bi's in Bi₂Se₃ by over half.", "The remaining notes are on the crystal's structure and ground state.", "r²SCAN puts the magnetic metals Cr, Fe and Co too low in energy beside many of their compounds, so one that has been made can seem unstable, most of all where that element is among its competing phases."], "caution": "Some of these results are doubtful; see the notes after them.", "values": {"sites": {"Ti": {"Vzz_1e21_V_per_m2": 2.57, "asymmetry": 0.26, "isotope": "49Ti", "quadrupole_coupling_size_MHz": 15.3, "highest_NQR_line_MHz": 3.27}, "Ta1": {"Vzz_1e21_V_per_m2": 17.4, "asymmetry": 0.6, "isotope": "181Ta", "quadrupole_coupling_size_MHz": 1330, "highest_NQR_line_MHz": 274}, "Ta2": {"Vzz_1e21_V_per_m2": 16.1, "asymmetry": 0.26, "isotope": "181Ta", "quadrupole_coupling_size_MHz": 1231, "highest_NQR_line_MHz": 262}, "Co": {"Vzz_1e21_V_per_m2": 1.03, "asymmetry": 0.58, "Vzz_axis": "at 77° to its shortest bond (to Co)", "isotope": "59Co", "quadrupole_coupling_size_MHz": 10.4, "highest_NQR_line_MHz": 2.15}}}, "structure": {"cell": {"a": 4.991, "b": 8.497, "c": 8.535}, "sites": [["Ti", "4a", 0, 0, 0], ["Ta", "4a", 0, 0, 0.3251], ["Ta", "8c", 0, 0.1618, 0.6637], ["Co", "8b", 0.25, 0.25, 0.4149]], "relaxed_in": "r²SCAN", "starting_structure": "a calculated one, made by putting other elements into a structure from the Materials Project or the Crystallography Open Database and relaxing it with the learned potential PET-OMat"}, "ground_state": {"method": "r²SCAN", "program": "dft", "energy_above_hull_meV_per_atom": 59, "magnetic_order": "none"}, "notes_on_the_results": {"notes": ["By Löwdin's projections, Co's d orbitals hold 7.88 electrons, and dxy + dx²−y² − (dxz + dyz)/2 − dz² is −0.06, with z along the axis of Vzz. These counts move charge from anions to cations, so they compare only between sites with like neighbours, and to about 0.03 electron. A positive imbalance makes Vzz more positive, but uneven p orbitals, which aren't counted, often outweigh it.", "At Ti, Ta1 and Ta2, a coarser mesh of k-points may change the gradient by up to a quarter, or by 0.04 × 10²¹ V/m² where it is small."]}, "run_times": {"this_property": ["r²SCAN single point with electric field gradients, 2 runs (6 atoms): 17 s (13×13×13 k-mesh) and 35 s (17×17×17 k-mesh) on 16 vCPUs (AMD EPYC).", "r²SCAN single point (6 atoms, 10×10×10 k-mesh): 39 s on 4 vCPUs (AMD EPYC).", "Together these used 16 vCPU-minutes."]}}